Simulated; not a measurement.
{"formula": "Y3Ru", "space_group": "Pnma", "property": "vacancy", "of": {"defect": "Ru vacancy", "charge": 0}, "method": {"name": "r²SCAN supercell, relaxed in a fixed cell", "program": "dft", "known_error": "In 25 pure metals the vacancy's energy was 0.3 eV from the measured one on average and up to 1.1 eV off; no alloy or metallic compound was checked, and of magnetic compounds only two oxides, whose O vacancies were 0.3 and 0.9 eV too high."}, "notes": ["It is in a supercell of 48 atoms that repeats every 9.7 Å.", "In the compound the chemical potential of Ru is at most its element's, and wherever it is lower, the vacancy costs less by as much."], "structure": {"cell": {"a": 7.318, "b": 9.211, "c": 6.375}, "sites": [["Y", "4c", 0.0459, 0.25, 0.1329], ["Y", "8d", 0.1748, 0.0657, 0.6707], ["Ru", "4c", 0.386, 0.25, 0.9667]], "relaxed_in": "r²SCAN", "starting_structure": "a calculated one from the Materials Project"}, "values": {"formation_energy_with_its_atom_put_in_its_element_eV": 1.7, "the_same_with_no_atom_moved_eV": 1.94, "element_as": "hcp Ru (space group P6_3/mmc)", "change_of_net_moment_muB": 0.0}, "ground_state": {"method": "r²SCAN", "program": "dft", "energy_above_hull_meV_per_atom": 0, "magnetic_order": "none"}, "notes_on_the_results": {"notes": ["Relaxing moves the nearest atoms: 8 Y by between 0.03 Å inwards and 0.16 Å outwards.", "A learned potential (PET-OMat) gave DFT its first guess, and found no other low minimum by pushing the atoms around this vacancy."]}, "run_times": {"this_property": ["The learned potential PET-OMat, relaxations of a supercell with a vacancy (47 atoms, 1 defect position): 27 s on 16 vCPUs (AMD EPYC).", "r²SCAN relaxation in a fixed cell, 2 runs (18 k-points): 60 s (47 atoms, 4 steps) and 84 s (48 atoms, 5 steps) on 16 vCPUs (AMD EPYC).", "r²SCAN single point, 5 runs: from 42 s (47 atoms, 18 k-points) to 4.5 min (47 atoms, 18 k-points, spin-polarised) on 16 vCPUs (AMD EPYC), summing to 14 min.", "r²SCAN single point (16 atoms, 54 k-points): 25 s on 4 vCPUs (AMD EPYC).", "Together these used 4.4 vCPU-hours.", "Its runs, timed or not, include those on the perfect crystal, but not any shared ones behind its element's energy."]}}